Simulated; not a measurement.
{"formula": "Mn2Rh9Cu", "space_group": "P4/mmm", "property": "plasma frequency and Fermi velocity", "method": {"name": "r²SCAN", "program": "The DFT code and BoltzTraP2 26.3.1", "known_error": "In our tests on 28 metals, its plasma frequencies missed the measured ones by 13% in the median and were mostly too high, most of all in the magnets Fe and FeSn, at 1.7 and 2.6 times the measured."}, "notes": ["These are the figures of the magnetic order that is given, and can change much with that order.", "The remaining notes are on the crystal's structure and ground state.", "r²SCAN can give a metal moments that are too large, or that the real one lacks, and can choose the wrong order."], "caution": "Some of these results are doubtful; see the notes after them.", "structure": {"cell": {"a": 3.791, "c": 11.326}, "sites": [["Mn", "2g", 0, 0, 0.3318], ["Rh", "1c", 0.5, 0.5, 0], ["Rh", "2e", 0, 0.5, 0.5], ["Rh", "2h", 0.5, 0.5, 0.3328], ["Rh", "4i", 0, 0.5, 0.1656], ["Cu", "1a", 0, 0, 0]], "relaxed_in": "r²SCAN", "starting_structure": "a calculated one from the Alexandria database"}, "values": {"plasma_frequency_eV": null, "rms_fermi_velocity_1e5_m_per_s": null, "resistivity_times_mean_free_path_1e-16_ohm_m2": null}, "ground_state": {"method": "r²SCAN", "program": "dft", "energy_above_hull_meV_per_atom": 43, "magnetic_order": "antiferromagnetic"}, "notes_on_the_results": {"notes": ["The sums over the Fermi surface are at 300 K, without spin–orbit coupling, averaged over magnetic domains. The plasma frequency is Drude's, unscreened. All electrons are taken to have one mean free path λ, which isn't calculated. Correlations that make electrons heavier are left out. The figures below failed a check, so they are only a guide, and aren't given as values.", "The plasma frequency is 3.95 eV in the ab plane and 3.52 along c, with a root mean square of 3.82. The root-mean-square velocity is 2.52 × 10⁵ m/s. On their own k-mesh, these sums have 1.19 states per eV and atom at the Fermi level.", "The resistivity times λ is 8.91 × 10⁻¹⁶ Ω m² in the ab plane and 11.7 along c, with a harmonic mean of 9.68.", "These figures fail our check of the slopes at some points, where the interpolated ones are about 7% too shallow.", "The remaining notes are on the crystal's structure and ground state.", "In its magnetic order, a distortion strains the crystal by up to 0.3%, which is averaged out in the structure that is given."]}, "run_times": {"this_property": ["r²SCAN single point with band energies, 105 runs (24 atoms, 320 k-points, spin-polarised): from 51 s (bands at 146 k-points) to 6.7 min (bands at 216 k-points) on 16 vCPUs, summing to 5.0 h.", "BoltzTraP2, band interpolation and Boltzmann transport, 5 runs (24 atoms, 44 bands): from 7 s (54 irreducible k-points) to 33 s (1,978 irreducible k-points) on 4 vCPUs (AMD EPYC), summing to 65 s.", "BoltzTraP2, band interpolation and Boltzmann transport, 2 runs (24 atoms, 44 bands): 2.9 min (5,129 irreducible k-points) and 8.5 min (11,040 irreducible k-points) on 32 vCPUs (AMD EPYC).", "Together these used 86 vCPU-hours."]}}